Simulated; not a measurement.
{"formula": "SrMg6Ga4", "space_group": "P-6m2", "property": "plasma frequency and Fermi velocity", "method": {"name": "r²SCAN", "program": "The DFT code and BoltzTraP2 26.3.1", "known_error": "In our tests on 28 metals, its plasma frequencies missed the measured ones by 13% in the median and were mostly too high, most of all in the magnets Fe and FeSn, at 1.7 and 2.6 times the measured."}, "notes": ["BoltzTraP2 interpolated the bands from 209 irreducible k-points. The sums over the Fermi surface are at 300 K, without spin–orbit coupling. The plasma frequency is Drude's, unscreened. All electrons are taken to have one mean free path λ, which isn't calculated. Correlations that make electrons heavier are left out."], "values": {"plasma_frequency_eV": 3.92, "rms_fermi_velocity_1e5_m_per_s": 6.54, "resistivity_times_mean_free_path_1e-16_ohm_m2": 21.9, "lowest_plasma_frequency_eV": 3.63, "highest_plasma_frequency_eV": 4.45, "resistivity_times_mean_free_path_along_best_axis_1e-16_ohm_m2": 17.3, "resistivity_times_mean_free_path_along_worst_axis_1e-16_ohm_m2": 25.3}, "structure": {"cell": {"a": 7.884, "c": 4.44}, "sites": [["Sr", "1a", 0, 0, 0], ["Mg", "3j", 0.5326, 0.4674, 0], ["Mg", "3k", 0.2056, 0.7944, 0.5], ["Ga", "1c", "1/3", "2/3", 0], ["Ga", "3k", 0.7931, 0.2069, 0.5]], "relaxed_in": "r²SCAN", "starting_structure": "a calculated one from the Alexandria database"}, "ground_state": {"method": "r²SCAN", "program": "dft", "energy_above_hull_meV_per_atom": 21, "magnetic_order": "none"}, "notes_on_the_results": {"notes": ["The plasma frequency is 3.63 eV in the ab plane and 4.45 along c, with a root mean square of 3.92. On their own k-mesh, these sums have 0.30 states per eV and atom at the Fermi level.", "The resistivity times λ is 25.3 × 10⁻¹⁶ Ω m² in the ab plane and 17.3 along c, with a harmonic mean of 21.9."]}, "run_times": {"this_property": ["r²SCAN single point with band energies (11 atoms, 225 k-points, bands at 42 k-points): 25 s on 4 vCPUs (AMD EPYC).", "r²SCAN single point with band energies, 4 runs (11 atoms, 225 k-points): from 11 s (bands at 96 k-points) to 23 s (bands at 320 k-points) on 16 vCPUs (AMD EPYC), summing to 67 s.", "BoltzTraP2, band interpolation and Boltzmann transport, 3 runs (11 atoms, 7 bands): from 6 s (42 irreducible k-points) to 14 s (209 irreducible k-points) on 4 vCPUs (Intel Xeon), summing to 27 s.", "Together these used 21 vCPU-minutes."]}}